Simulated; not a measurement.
{"formula": "FeCu2Al3", "space_group": "P4/mmm", "property": "magnetocrystalline anisotropy and orbital moments", "method": {"name": "r²SCAN with spin–orbit coupling, in the projected form, by second variation, summed by tetrahedra", "program": "dft", "known_error": "On 20 ferromagnetic metals in our tests, given their measured structures and orders, it had the measured easy direction for 16 and the anisotropy constant within a factor of two for 10, but another order can reverse its sign. r²SCAN has no unique form for spins that can tilt. On 60 random magnets with small cells, in the DFT code but with smearing, older PAW data and coarser k-meshes, the spin–orbit part in its multicollinear form, which we trust less, differed from the projected form's by a median of 21%, and had the other sign for 6. In the projected form, second variation came within 10% of self-consistent runs for 56 of the 58 of those that had both."}, "notes": ["In the calculated order, spins are opposed in all of the Fe–Fe pairs at 2.92 Å and in none at 4.12 Å. The real crystal's pattern can be another.", "The anisotropy is for 0 K, and includes the dipolar energy. We haven't tested the orbital moments against measurements.", "The remaining notes are on the crystal's structure and ground state.", "r²SCAN puts the magnetic metals Cr, Fe and Co too low in energy beside many of their compounds, so one that has been made can seem unstable, most of all where that element is among its competing phases."], "caution": "The crystal's structure or ground state is in some doubt; see the notes after the results.", "structure": {"cell": {"a": 2.916, "c": 8.788}, "sites": [["Fe", "1a", 0, 0, 0], ["Cu", "2g", 0, 0, 0.3265], ["Al", "1d", 0.5, 0.5, 0.5], ["Al", "2h", 0.5, 0.5, 0.151]], "relaxed_in": "r²SCAN", "starting_structure": "a guess, made by putting other elements into another crystal's structure, and relaxing or resizing it with learned potentials"}, "values": {"anisotropy_constant_MJ_per_m3": 0.077, "anisotropy_energy_meV_per_magnetic_atom": 0.036, "easy_axis": "c", "direction_is_clear_of_the_k_point_error": true, "orbital_moments_μB": {"spins along c": {"Fe": 0.024}, "spins along a": {"Fe": 0.024}}}, "ground_state": {"method": "r²SCAN", "program": "dft", "energy_above_hull_meV_per_atom": 5, "magnetic_order": "antiferromagnetic"}, "notes_on_the_results": {"notes": ["Spin–orbit coupling is added to the collinear state by second variation. In r²SCAN the spin moments within atomic spheres are Fe ±0.94 μB.", "The easy axis is c. Spins at right angles to it, along a, cost 0.0360 meV per magnetic atom more, so K = 0.077 MJ/m³, to within about 0.002 from the k-points and how they are summed.", "In meV per magnetic atom, the energy along a less that along c is made of +0.0331 from spin–orbit coupling in second variation with smearing, −0.0002 from removing the smearing and +0.0031 from the dipolar fields between the atoms (without a sample's shape). Half the change in each element's spin–orbit energy is Fe +0.0280, Cu +0.0036, Al +0.0011. That splits what two elements cause together equally between them, and would add up to the first part if second order were exact.", "Orbital moments are means over a site's atoms, projected on orthogonalised (Löwdin) atomic orbitals, in second variation, and positive where parallel to the atom's spin.", "The dipolar part is summed over the spin density of the run without spin–orbit coupling. It leaves out each atom's field on itself, taking an atom to be all the points that lie nearest to it. With touching spheres as the atoms, it would be +0.0028 meV per magnetic atom, in place of +0.0031.", "In its projected form, r²SCAN sees the spin density only along the direction that is being tested, so a tilt of the spins away from that direction has no exchange field.", "The finest k-mesh has 1,944 points. The directions' energies are summed on it by tetrahedra, which have no smearing but converge more slowly with the k-mesh. The density, the spin and orbital moments and the elements' shares have a Gaussian smearing of 0.1 eV. The PAW data and the cutoff, of 561 eV, are the defaults of the DFT code.", "The remaining notes are on the crystal's structure and ground state.", "DFT often gives a metal weak moments that the real one lacks, so this one's may not be real."]}, "run_times": {"this_property": ["r²SCAN single point (12 atoms, 243 k-points, spin-polarised): 15 s on 4 vCPUs (Intel Xeon).", "NumPy and SciPy, dipolar sum over the spin density: 6 s on 4 vCPUs (Intel Xeon).", "r²SCAN single point with force-theorem magnetic anisotropy, continued from the converged state (12 atoms, 243 k-points, 1,944-point k-mesh for the non-self-consistent bands, spin-polarised): 2.6 min on 4 vCPUs (Intel Xeon).", "Together these used 12 vCPU-minutes."]}}